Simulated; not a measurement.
{"formula": "Cu2HgSiTe4", "space_group": "I-42m", "property": "point defect", "of": {"defect": "Si vacancy"}, "method": {"name": "HSE06 supercell at one k-point, with the atoms relaxed from where r²SCAN+rVV10 left them after a search in PBEsol, and corrected for its size, with r²SCAN+rVV10's changes of energy in a larger supercell of 128 atoms", "program": "VASP 6.6.1, with our DFT code for the band gap and the permittivities, our DFT code for the step to the valence-band top and the gap's change on relaxing, and pydefect 0.10.1 for the correction", "known_error": "This sort of defect wasn't checked systematically, but donors' levels deeper than 0.1 eV were 0.3 eV from measured ones on average, and anion vacancies' 0.5 eV; those tests had no larger supercell and no relaxation in the hybrid. Any check of this hybrid's levels against measurement, here or in the notes, used r²SCAN's step from the supercell's highest filled level to the valence-band top. None was repeated with the hybrid's own step, which is used here. That step is calculated in our DFT code, and is taken to be the same in VASP."}, "notes": ["At a charge of −2 or above, the vacancy's holes can bond the anions around it in many ways. So further starting structures brought those anions together, or moved one towards the empty site. The most promising new structures, if any, were also relaxed in r²SCAN+rVV10, and count where it finds them clearly lower. A still lower one isn't ruled out.", "The remaining notes are on the crystal's structure and ground state.", "The ground state's two gaps alone don't show whether spin–orbit coupling has inverted the bands.", "r²SCAN+rVV10 puts Cu's and Ag's filled d levels too high, so such a compound's gap is typically 0.6 to 1.1 eV too narrow, and can close.", "With spin–orbit coupling a gap in r²SCAN+rVV10 is usually too narrow, unless the bands are inverted, so it needn't be nearer the real one than the gap without."], "caution": "Some of these results are doubtful; see the notes after them.", "values": {"host_band_gap_eV": 0.9, "stable_charges": null, "transition_levels": [{"charges": "+2/-2", "above_valence_band_eV": null, "below_conduction_band_eV": null}, {"charges": "-2/-3", "above_valence_band_eV": null, "below_conduction_band_eV": null}]}, "structure": {"cell": {"a": 6.116, "c": 11.78}, "sites": [["Cu", "4d", 0, 0.5, 0.25], ["Hg", "2a", 0, 0, 0], ["Si", "2b", 0, 0, 0.5], ["Te", "8i", 0.2295, 0.2295, 0.3646]], "relaxed_in": "r²SCAN+rVV10", "starting_structure": "a calculated one from the Materials Project"}, "ground_state": {"method": "r²SCAN+rVV10", "program": "our DFT code", "energy_above_hull_meV_per_atom": 0, "magnetic_order": "none"}, "notes_on_the_results": {"notes": ["Charges from +2 to −4 were calculated, in a supercell of 48 atoms whose images lie 11.3 Å apart. There, at one mean-value k-point, away from Γ, VASP relaxed 36 defect structures with PBEsol, and then, with r²SCAN+rVV10, the best at each charge that the defect held. A relaxation stops, often at its first step in the second functional, once it is predicted to gain under 4 meV more in the first or 8 meV in the second, and that gain is counted. One that runs out of steps may have up to 50 meV left. The size correction (after Kumagai and Oba) uses a static permittivity of 13.5 to 16.0 by axis, from our DFT code's perturbation theory with r²SCAN. That functional gives this crystal a direct gap of only 0.36 eV, so the permittivity is a rough one, from a coarse k-mesh that avoids the points of high symmetry.", "VASP then relaxed the perfect cell and seven of the defect's structures in HSE06, on the same lattice but without dispersion forces. The perfect cell's atoms moved by up to 0.03 Å, which gained 0.10 eV, and the defect's structures were given the same moves beforehand. The valence-band top is the perfect cell's highest level, moved by HSE06's own step from its k-point to the true top. The gap of 0.90 eV is HSE06's by our DFT code on r²SCAN's structure, plus the 0.05 eV by which relaxing widened it in the crystal's own cell. These values leave out spin–orbit coupling, which narrows the ground state's gap by 0.16 eV. The step from the perfect cell's highest filled level to the valence-band top is 0.20 eV, by two HSE06 runs in our DFT code: the relaxed perfect supercell at its one k-point, and the crystal's own cell on a k-mesh, with its atoms given that part of the supercell's moves which keeps the crystal's symmetry. Having only one k-point shifts that level, usually downwards through the exact exchange, and counting the step from it cancels that error.", "A hybrid can put a charge's structures and spins in another order than r²SCAN+rVV10 does, and tends to favour bonds between anions. So any other one that r²SCAN+rVV10 had relaxed was to be repeated too, if by r²SCAN+rVV10's differences of energy it would come within 0.5 eV of being stable in HSE06, or within 0.8 eV where it has more such bonds than r²SCAN+rVV10's choice. That added two relaxations, at a charge of −2, but none of them changes the stable states. These states were compared only in the first supercell.", "With r²SCAN+rVV10, VASP also relaxed the states that are stable or nearly so in a larger supercell, of 128 atoms whose images lie 17.0 Å apart, and corrected them likewise. That changed their energies by +0.10 eV at +2, +0.08 eV at +1, +0.36 eV at 0, +0.37 eV at −1, −0.01 eV at −2 and −0.06 eV at −3. HSE06 wasn't run in that cell, and its energies at those charges are given the same changes. A still larger cell might move a level by up to as much again, either way.", "The level (+2/−2) isn't settled: at a charge of −1, a further hole may well be held like the one before it, but this method can't show by how much. The charge of +2 may not be stable at all, since the state at a charge of −1 may lie lower.", "At a charge of −3, with one unpaired electron and 40% of the atoms' spin on two Te, its 4 nearest Te (at first 2.52 Å away) move about 0.2 Å inwards. At a charge of −2, with two unpaired electrons and 42% of the atoms' spin on three Te, its 4 nearest Te (at first 2.52 Å away) move about 0.2 Å inwards. At a charge of +2, one Te atom nearby moves 2.2 Å, into the empty site, and then has 3 Te at 2.78 Å.", "At a charge of 0 it can rearrange, but the best such structure that was found misses being stable by 0.03 eV where it comes nearest: one Te atom nearby moves 2.4 Å, into the empty site, and then has 3 Te at 2.78 to 2.82 Å and 1 Hg at 3.33 Å.", "The defect's own relaxation in HSE06 gained 0.06 eV at +2, 0.16 eV at +1, 0.05 eV at 0, 0.03 eV at −1, 0.01 eV at −2, 0.02 eV at −3 and 0.01 eV at −4.", "The following capture's numbers are only for information, and aren't settled, since one of its two states isn't counted as stable. At a charge of +2 the defect can capture an electron from the conduction-band bottom, which frees 0.55 eV. The atoms then move, by 15.0 amu^½ Å in mass-weighted distance, and give 0.37 eV to phonons, so the emission peaks at 0.19 eV. Of that relaxation, 0.05 eV is the correction for the cell's size, mostly for the ions' polarisation beyond it. The motion and its forces are only those within the cell. By the forces that set off that motion, the phonons' mean energy is 10 meV, and so the Huang–Rhys factor is 38. That makes the band 0.14 eV wide at half its height in the cold, and 0.33 eV at 300 K. The two states' parabolas cross 0.02 eV up, which is the classical barrier to capture without light. Any error in HSE06's gap passes into these energies. This capture is at the level (+2/+1), 0.34 eV above the valence-band top and 0.55 eV below the conduction-band bottom. That isn't among the levels above, since the state at a charge of +1 misses being stable by 0.04 eV where it comes nearest. In that state, with one unpaired electron and 42% of the atoms' spin on one Te, one Te atom nearby moves 1.6 Å towards the site, and then has 1 Cu at 2.70 Å and 2 Te at 2.80 Å.", "Each charge's spin was chosen at a k-point that splits degenerate levels, and in PBEsol unless another came close there, so a higher one may be the true one. At a charge of +2 it has in effect become Te on Si's site beside a vacancy of Te. No barrier to that change was calculated, so a plain vacancy may persist, with other levels. Only the nearest neighbours are listed, so longer bonds may be left out.", "The closed shell at a charge of −4 didn't come out stable, but may be, since in r²SCAN the size correction and the valence-band top's move to HSE06's come to over two thirds of its level's height.", "The study in r²SCAN has these doubts, which the hybrid hasn't tested. With the Fermi level at the conduction-band bottom, Cu on Si's site and a distant vacancy of Cu together cost 1.1 eV less, so there this vacancy may turn into such a pair.", "Separate calculations, on this crystal or similar ones, suggest that, at a charge of 0, −1, −2, −3 or −4, the vacancy may have a lower structure than this search found. So the values that this is estimated to change most aren't given, and others may be off by some tenths of an eV. The other values and notes are for the structures that were found, which may persist behind a barrier that wasn't calculated."]}, "run_times": {"this_property": ["Our DFT code, r²SCAN single point, 2 runs (8 atoms): 7 s (75 k-points) and 16 s (200 k-points) on 4 vCPUs (AMD EPYC).", "Our DFT code, r²SCAN single point with band energies, 4 runs (8 atoms, 5×5×5 k-mesh): from 11 s (bands at 3 k-points) to 19 s (bands at 70 k-points) on 4 vCPUs (AMD EPYC), summing to 55 s.", "Our DFT code, HSE06 single point with band energies (8 atoms, 75 k-points, bands at 2 k-points): 59 s on 16 vCPUs (AMD EPYC).", "Our DFT code, HSE06 single point (8 atoms, 75 k-points): 40 s on 16 vCPUs (AMD EPYC).", "Our DFT code, r²SCAN DFPT permittivity and Born charges with their ground state (8 atoms, 75 k-points): 3.9 min on 16 vCPUs (AMD EPYC).", "Our DFT code, r²SCAN DFPT Γ-point phonons with their ground state (8 atoms, 75 k-points): 12 min on 16 vCPUs (AMD EPYC).", "pydefect, finite-size charge corrections, 50 runs: 2 to 4 s each on 4 vCPUs, summing to 1.9 min.", "Our DFT code, HSE06 single point of the perfect supercell for the step to the valence-band top (48 atoms, 1 k-point): 20 s on 16 vCPUs (Intel Xeon).", "Our DFT code, HSE06 single point with band edges, on the relaxed atoms, for the step to the valence-band top (8 atoms, 125 k-points): 23 s on 16 vCPUs (Intel Xeon).", "Our DFT code, HSE06 single point with band edges for the step to the valence-band top (8 atoms, 125 k-points): 22 s on 16 vCPUs (Intel Xeon).", "Its runs, timed or not, include those on the perfect crystal, and the semilocal search for the defect's structures."]}}